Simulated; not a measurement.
{"fragment": "NH2", "formula": "H2N", "covered_by": "(EtCp)*, 3 in the cell, or 1.9 a nm²", "abbreviations": {"EtCp": "ethylcyclopentadienyl, C7H9"}, "face": "Rh(111)", "about": "Part of a network of reactions for the thermal atomic layer deposition of Rh on itself. The slab was cut from the crystal at rev-vdW-DF2's lattice (a = 3.811 Å), and is 6.6 Å thick, with its lowest 50% of atoms held. In rev-vdW-DF2's tests of this slab with Cl, CO and an adatom, a finer k-mesh than the energies' moved an energy of adsorption by up to 0.01 eV (0.6%), a wider cell (where the site was the same) by 0.04 eV (2.1%), and more held layers by 0.06 eV (3.0%), where the percentages are of those energies' mean size. The clean slab has no moment in rev-vdW-DF2, but r²SCAN+rVV10 has a magnetic state that is 3 meV an atom lower, which isn't used.", "method": "Plane-wave PAW DFT in our DFT code. rev-vdW-DF2 made the structures and vibrations, from starts that learned potentials proposed, and r²SCAN+rVV10, optB88-vdW and RPBE are single points on those structures. optB88-vdW is close kin to rev-vdW-DF2, so their agreement shows little. RPBE has no dispersion, so it binds large fragments too weakly, to the slab and to each other. A star marks what is adsorbed. Energies are electronic, with no zero-point energy unless they say so. PET-MAD ran with D3 dispersion. The slab is Rh100, with its lowest 50 atoms held, in a cell of 1.57 nm² by 25 Å, with a dipole correction. Its k-mesh is 2×2 shifted for structures and 3×3 for energies, which are extrapolated from a Gaussian smearing of 0.2 eV. Each energy had a search for lower electronic states. rev-vdW-DF2's also tested for a magnet, and the other methods have spin only where it found one. In a bond or a structure the slab's atoms are marked (s) and the layer's (l), and z is from the slab's highest atom under the layer alone. Atoms count as bonded within 1.22 times the sum of their covalent radii plus 0.1 Å, and hollows of different stacking aren't told apart. Wavenumbers are with the slab held still, so by the reduced mass the stretch of a bond to one of its atoms is too low, by up to about half where that atom is much the lighter. The layer is held still too, so the stretch of a heavy atom's bond to one of its light atoms can be several times too low. The layer's copies are spectators, and whatever the equation names is added to them. Every structure has that same count, which stay whole on the slab but are arranged anew, and its energy is taken against the layer alone, as its own search arranged it, which needn't be the lowest way. What is added can squeeze the spectators into the rest of a small cell, which can cost more than on a wide face at this coverage. Only a metal atom that is added, bare or in a complex, may bond to spectators, and not if one of its ligands is their like. Any other bond to one counts as another species, and so as another step. Whether such a layer would form, or last at a process's temperature, isn't tested here.", "the_layer_alone_in_rev-vdW-DF2": {"copies_by_their_bonds": {"C to 1 Rh (×5)": 3}}, "known_errors": ["Against 9 binding energies of H, O and small molecules on Ru, Rh and Ir, derived from measurements, the mean absolute error was 0.33 eV (29% of the mean size) in rev-vdW-DF2, 0.49 (43%) in r²SCAN+rVV10, 0.33 (29%) in optB88-vdW and 0.29 (25%) in RPBE. In rev-vdW-DF2, all of them were too strong. RPBE's error is mostly that of NH₃ and two alkanes, which it binds too weakly or not at all. In rev-vdW-DF2, 7 differences between them of over 0.2 eV (0.61 on average) were 25% off, and 100% had the right sign. So rev-vdW-DF2 missed our pass mark (0.2 eV and 25%, with differences under 50% off and 85% right in sign). Trends between faces are barely tested. No measured case had a halogen, a precursor or a large ligand, or was on Mo or a compound.", "That check is of clean faces. Among spectators only two values were checked, water's binding among O on Ru and CO's barrier to burning among O on Rh (with 0.44 of a layer, against the measured 0.5), and the mean absolute error was 0.18 eV (20% of the mean size) in rev-vdW-DF2, 0.33 (37%) in r²SCAN+rVV10, 0.18 (21%) in optB88-vdW and 0.27 (30%) in RPBE. These are too few for a pass.", "A lower arrangement may exist. A fragment that is no step's reactant has seldom had such a start.", "Of 161 random states and tops on covered faces, a search twice as long from another seed found one lower by over 0.1 eV for 29 (18%), by 1.12 eV at most, and only a higher one for 25. It found one for 1 of the 2 that had none.", "In 14 random cases with no spin in the narrower cells, VASP's r²SCAN+rVV10 gave the saddles' heights over their two ends within 0.008 eV of this program's on average (1.0% of their mean size), and 0.04 eV at worst."], "search": "The learned potential PET-MAD relaxed 69 starts, and then 32 changes to the lowest. Some were set aside, as a spectator broke up (5 starts); it bonded to a spectator (2 starts). Another learned potential relaxed the lowest again. DFT relaxed 4 of the proposed structures.", "reaction": "NH3(g) → NH2* + 0.5 H2(g)", "its_energy_eV": {"covered": {"rev-vdW-DF2": -0.23, "r²SCAN+rVV10": -0.31, "optB88-vdW": -0.26, "RPBE": 0.37, "range": "0.68 eV, 232% of their mean size (0.08 eV without RPBE)", "signs": "differ, but only by RPBE's"}, "clean": {"rev-vdW-DF2": -0.48, "r²SCAN+rVV10": -0.57, "optB88-vdW": -0.48, "RPBE": 0.08}}, "rise_from_the_clean_face_eV": {"rev-vdW-DF2": 0.25, "r²SCAN+rVV10": 0.27, "optB88-vdW": 0.23, "RPBE": 0.29, "range": "0.06 eV, 23% of their mean size (0.04 eV without RPBE)", "signs": "agree"}, "in_rev-vdW-DF2": {"bonded": "N to 2 Rh", "bonded_on_the_clean_face": "N to 2 Rh", "bonds_to_the_slab_Å": {"N1–Rh(s)": [2.07, 2.07]}, "own_bonds_Å": {"N1–H2": 1.02, "N1–H3": 1.02}, "bader_charge_e": -0.27, "bader_charges_e": {"N1": -0.98, "H2": 0.37, "H3": 0.35}, "work_function_eV": {"the_layer_alone": 3.77, "with_it": 3.64}, "wavenumbers_cm-1": "198 313 463 621 653 689 1468 3327 3431", "to_the_nearest_spectators_Å": ["H2–C(l) 2.50", "H3–H(l) 2.64", "N1–H(l) 3.58"], "structure_Å": "N1 0.00 0.00 1.45; H2 -0.01 0.81 2.08; H3 0.00 -0.86 2.01; Rh(s) -1.33 0.10 -0.14; Rh(s) 1.32 0.11 -0.15; C(l) 0.39 3.02 3.18; H(l) 0.59 -3.40 2.42; H(l) -3.23 1.31 2.27"}, "notes": ["Some of the clean face's values are from a cell of another width."], "run_times": ["a search for a fragment's layers with the learned potential PET-MAD (196 atoms): 5,414 s on 16 vCPUs (AMD EPYC).", "anneals by molecular dynamics, and relaxations with a learned potential, and not DFT (148 atoms): 151 s on one shared H100.", "relaxations with a learned potential, and not DFT, 2 runs (148 to 151 atoms): 2 s each on one shared H100.", "rev-vdW-DF2 relaxation of a slab in our DFT code, 8 runs (148 to 151 atoms): 280 to 987 s each on 16 vCPUs (AMD EPYC, Intel Xeon).", "rev-vdW-DF2 single point on a slab in our DFT code, with a search for lower electronic states, 4 runs (148 to 151 atoms): 108 to 1,848 s each on 16 vCPUs (AMD EPYC, Intel Xeon).", "a search for a fragment's poses with the learned potential PET-MAD (103 atoms): 96 s on 16 vCPUs (AMD EPYC).", "a search for a fragment's poses among spectators with the learned potential PET-MAD (151 atoms): 442 s on 16 vCPUs (AMD EPYC).", "r²SCAN+rVV10 single point on a slab in our DFT code, with a search for lower electronic states, 2 runs (148 to 151 atoms): 465 to 562 s each on 16 vCPUs (AMD EPYC).", "optB88-vdW single point on a slab in our DFT code, with a search for lower electronic states, 2 runs (148 to 151 atoms): 151 to 185 s each on 16 vCPUs (AMD EPYC, Intel Xeon).", "RPBE single point on a slab in our DFT code, with a search for lower electronic states, 2 runs (148 to 151 atoms): 149 to 330 s each on 16 vCPUs (AMD EPYC, Intel Xeon).", "rev-vdW-DF2 force constants of an adsorbate by finite differences in our DFT code (151 atoms): 2,057 s on 16 vCPUs (Intel Xeon)."]}